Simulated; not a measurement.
{"formula": "CaY2O4", "space_group": "Pnma", "property": "surface energy and band edges", "of": {"face": "(0 0 1)", "termination": "O, with O at 0.28 Å and Ca at 0.76 Å beneath it as cut"}, "method": {"name": "r²SCAN on a slab, with HSE06 for the band edges that are marked so", "program": "dft", "known_error": "In our tests on ten faces, ionisation energies were on average 0.4 eV off in HSE06 and 0.8 in r²SCAN, and up to 1.1 and 1.7 too low (MgO), and seven faces' affinities 0.3 and 0.4 eV off on average, and up to 0.9 and 1.2; the surface energy is untested."}, "notes": ["The slab is bare and stoichiometric. A learned potential (PET-OMat) chose its cut and starting positions, from which r²SCAN relaxed it, with its middle held. A reconstruction may have been missed.", "The remaining notes are on the crystal's structure and ground state.", "The gap in r²SCAN is typically 20 to 30% too narrow, by our tests."], "caution": "Some of these results are doubtful; see the notes after them.", "structure": {"cell": {"a": 9.773, "b": 3.37, "c": 11.717}, "sites": [["Ca", "4c", 0.2466, 0.25, 0.1467], ["Y", "4c", 0.0862, 0.25, 0.3885], ["Y", "4c", 0.0718, 0.25, 0.8862], ["O", "4c", 0.0739, 0.25, 0.5831], ["O", "4c", 0.281, 0.25, 0.8128], ["O", "4c", 0.3623, 0.25, 0.5166], ["O", "4c", 0.5055, 0.25, 0.2888]], "relaxed_in": "r²SCAN", "starting_structure": "a calculated one from the Materials Project", "slab": {"atoms": 56, "thickness_A": 23.4, "surface_cell": {"a": 3.37, "b": 9.77, "gamma": 90.0}}}, "values": {"surface_energy_J_per_m2": 0.91, "ionisation_energy_eV": 6.08, "electron_affinity_eV": 1.82, "ionisation_energy_hse06_eV": 6.78, "electron_affinity_hse06_eV": 1.47, "gap_at_face_eV": 4.25, "tensile_surface_stress_averaged_over_directions_N_per_m": 0.2, "outer_atoms_move_out_from_slab_middle_A": {"O": -0.15}}, "ground_state": {"method": "r²SCAN", "program": "dft", "energy_above_hull_meV_per_atom": 60, "magnetic_order": "none"}, "notes_on_the_results": {"notes": ["The surface stress isn't converged with thickness: a thinner slab gives 0.4 N/m.", "The cut breaks 12.1 Ca–O (2.59 Å) and 6.1 Y–O (2.22 Å) bonds per nm², besides 6.1 Ca–O (3.03 Å) contacts, for the two new faces together."]}, "run_times": {"this_property": ["The learned potential PET-OMat, first guess at the structure, which DFT may not use (28 atoms): 15 s on 4 vCPUs (AMD EPYC).", "The learned potential PET-OMat, screening and relaxations of candidate slabs, 4 runs: from 2.4 min (at most 128 atoms, 1 face) to 11 min (at most 128 atoms, 13 faces) on 16 vCPUs (AMD EPYC), summing to 25 min.", "r²SCAN relaxation in a fixed cell, 6 runs (10 k-points, cell with vacuum): from 11 s (28 atoms, 5 steps) to 1.8 min (84 atoms, 8 steps) on 16 vCPUs, summing to 4.5 min.", "r²SCAN single point, 7 runs: from 14 s (28 atoms, 54 k-points) to 61 s (56 atoms, 4 k-points, cell with vacuum) on 4 vCPUs, summing to 3.2 min.", "r²SCAN single point, 5 runs (cell with vacuum): from 39 s (84 atoms, 12 k-points) to 76 s (56 atoms, 12 k-points) on 16 vCPUs, summing to 4.2 min.", "r²SCAN single point with band energies, 3 runs (bands at 23 k-points, cell with vacuum): from 79 s (56 atoms, 18 k-points) to 3.5 min (84 atoms, 12 k-points) on 16 vCPUs, summing to 6.1 min.", "r²SCAN single point with band energies, 2 runs (28 atoms, bands at 1 k-point): 18 s (12 k-points) and 24 s (24 k-points) on 4 vCPUs.", "HSE06 single point, 4 runs: from 12 s (28 atoms, 12 k-points) to 3.7 min (56 atoms, 8 k-points, cell with vacuum) on 16 vCPUs, summing to 6.1 min.", "Together these used 12 vCPU-hours.", "These runs were for 3 cuts of its faces together."]}}